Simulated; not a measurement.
{"formula": "YPtSb", "space_group": "F-43m", "property": "the band gap in LAK, TASK, mTASK or HLE17, semilocal stand-ins for a hybrid", "method": {"name": "a meta-GGA made for gaps, starting from the crystal as relaxed in r²SCAN", "program": "VASP 6.6.1", "settings": {"functional": "HLE17"}, "run_in": "HLE17", "in_general": "Each meta-GGA is self-consistent on the ground state's structure and magnetic order, without spin–orbit coupling. In our tests against measured gaps, mean errors for s–p semiconductors and wide-gap insulators were: TASK +0.1 and −0.5 eV, mTASK +0.4 and +0.5, LAK −0.2 and −2.4, HLE17 −0.3 and −1.7, and r²SCAN −0.6 and −2.5. All were low for oxides with empty d shells, and TASK averaged −0.7 in oxides and fluorides. VASP gives the levels, and our own scripts find the band edges. Any check in GPAW calls Libxc through a wrapper of our own for LAK and HLE17, and makes some of its PAW files afresh.", "caveats": ["HLE17's authors scaled its exchange and correlation empirically, partly to match semiconductors' measured band gaps, and this crystal may have been among those used."]}, "values": {"band_gap_in_HLE17_in_eV": 0.08, "excess_of_the_least_direct_gap_over_the_band_gap_in_HLE17_in_eV": 0}, "structure": {"cell": {"a": 6.585}, "sites": [["Y", "4a", 0, 0, 0], ["Pt", "4c", 0.25, 0.25, 0.25], ["Sb", "4b", 0.5, 0.5, 0.5]], "relaxed_in": "r²SCAN", "starting_structure": "a measured one from the Crystallography Open Database"}, "notes_on_the_results": {"notes": ["Band gap in HLE17, by VASP, on the structure that r²SCAN gave: 0.08 eV, direct, at Γ.", "Band gap in r²SCAN itself, by our DFT code in the ground state: 0.46 eV, direct, at Γ."]}, "run_times": {"this_calculation": ["VASP, HLE17 ground state and band-edge search (3 atoms, 7×7×7 k-mesh): 1.8 min on 16 vCPUs (AMD EPYC)."]}}